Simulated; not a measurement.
{"formula": "SrZr(PO4)2", "space_group": "P-1", "property": "point defect", "of": {"defect": "interstitial Sr"}, "method": {"name": "r²SCAN supercell at one k-point, searched from several starting structures in PBEsol, relaxed in VASP, given its energies by single points in our DFT code, corrected for its size, and set against HSE06's band edges", "program": "VASP 6.6.1 for the supercells' structures, with our DFT code for their energies, our DFT code for the band edges and the permittivity, our DFT code for the search for higher spins, and pydefect 0.10.1 for the correction", "known_error": "This sort of defect wasn't checked systematically, but donors' levels deeper than 0.1 eV were 0.4 eV from measured ones on average, and anion vacancies' 0.6 eV; formation energies were 0.5 eV off for Schottky and Frenkel pairs, nearly all in halides, and a like calculation of neutral oxygen vacancies was 0.8 eV off. All those tests but the oxygen vacancies' had VASP's energies for the supercells, and not our DFT code's. For those energies the cells weren't relaxed again in our DFT code, which would usually change the energies only slightly. A capture's relaxation and emission peak are more sensitive to that."}, "notes": ["Charges from +2 to 0 were calculated, in a supercell of 96 atoms whose images lie 10.8 Å apart. There, at one mean-value k-point, away from Γ, VASP relaxed seven defect structures with PBEsol, and then, with r²SCAN, the best at each charge that the defect held. A relaxation stops, often at its first step in the second functional, once it is predicted to gain under 4 meV more in the first or 8 meV in the second, and that gain is counted. One that runs out of steps may have up to 50 meV left. The size correction (after Kumagai and Oba) uses a static permittivity of 8.6 to 11.8 by axis.", "The remaining notes are on the crystal's structure and ground state.", "The gap in r²SCAN is typically 20 to 30% too narrow, by our tests."], "caution": "Some of these results are doubtful; see the notes after them.", "values": {"host_band_gap_eV": 6.1, "stable_charges": [2, 1, 0], "further_charges_may_be_stable": true, "transition_levels": [{"charges": "+2/+1", "above_valence_band_eV": 4.88, "below_conduction_band_eV": 1.22}, {"charges": "+1/0", "above_valence_band_eV": 5.22, "below_conduction_band_eV": 0.87}], "formation_energy_with_fermi_level_at_valence_band_top_eV": {"+2": -4.64, "+1": 0.24, "0": 5.46}, "formation_energy_with_fermi_level_in_mid_gap_eV": 1.46, "growth_for_these_energies": {"favours_the_defect": "most", "chemical_potentials_from_elements_at_0_K_eV": {"Sr": -4.21}, "in_equilibrium_with": ["elemental P", "solid Sr₃(PO₄)₂ from the Materials Project", "solid SrZr₄(PO₄)₆ from the Materials Project", "solid ZrO₂ from the Materials Project"]}, "opposite_growth": {"chemical_potentials_from_elements_at_0_K_eV": {"Sr": -6.75}, "in_equilibrium_with": ["O₂ gas at 1000 K and 1 bar", "solid Sr₃(PO₄)₂ from the Materials Project", "solid Sr₂P₂O₇ from the Materials Project"], "adds_to_formation_energy_eV": 2.53}, "unpaired_electrons": {"+2": 0, "+1": 1, "0": 2}, "capture_of_a_carrier": {"charge_before": 1, "captures": "hole", "zero_phonon_line_eV": 4.88, "relaxation_energy_eV": 1.15, "mean_phonon_energy_meV": 74, "huang_rhys_factor": null, "classical_barrier_to_nonradiative_capture_eV": 3.03, "emission_peak_if_radiative_eV": 3.73, "emission_width_at_300_K_eV": 0.73}}, "structure": {"cell": {"a": 5.143, "b": 7.753, "c": 7.911, "alpha": 92.6, "beta": 95.97, "gamma": 90.35}, "sites": [["Sr", "2i", 0.1988, 0.0241, 0.2705], ["Zr", "2i", 0.1614, 0.5268, 0.2224], ["P", "2i", 0.2847, 0.2492, 0.872], ["P", "2i", 0.2995, 0.7098, 0.6251], ["O", "2i", 0.0617, 0.6858, 0.7281], ["O", "2i", 0.0878, 0.2574, 0.7091], ["O", "2i", 0.192, 0.4175, 0.9663], ["O", "2i", 0.2387, 0.0872, 0.961], ["O", "2i", 0.2697, 0.5803, 0.4732], ["O", "2i", 0.3105, 0.8971, 0.5778], ["O", "2i", 0.4301, 0.7266, 0.1679], ["O", "2i", 0.4518, 0.3335, 0.2594]], "relaxed_in": "r²SCAN", "starting_structure": "a calculated one from the Materials Project"}, "ground_state": {"method": "r²SCAN", "program": "our DFT code", "energy_above_hull_meV_per_atom": 5, "magnetic_order": "none"}, "notes_on_the_results": {"notes": ["Aligned by the mean electrostatic potential, HSE06's valence-band top lies 0.82 eV below r²SCAN's, and its conduction-band bottom 0.43 eV above r²SCAN's, whose gap is 4.85 eV with the supercell's settings. Unless it is said below, a deep level stays put while those edges move, so its depth changes by that edge's shift.", "The formation energies and levels are from single points in our DFT code with r²SCAN, at the same k-point, on the structures that VASP relaxed: the perfect cell's and the defect's at charges of +2, +1 and 0. The elements' energies are our DFT code's too, as the chemical potentials are. The structures, the spins, the orbitals that decide which states count and the relaxation that follows a capture are VASP's. So are r²SCAN's own gap and band edges above, and the energy by which the perfect crystal traps a carrier, which therefore compares only roughly with the energies here.", "At a charge of +2, it has 8 O at 2.33 to 2.71 Å and 1 P at 2.80 Å. At a charge of +1, with one unpaired electron and 82% of the atoms' spin on one Zr, it has 9 O at 2.33 to 2.75 Å, and 2 O atoms have moved 0.7 to 0.8 Å away from it. At a charge of 0, with two unpaired electrons and 85% of the atoms' spin on two Zr, it has 8 O at 2.34 to 2.71 Å, and 2 O atoms have moved 0.7 to 0.8 Å away from it.", "These energies put the crystal 5 meV per atom above its competing phases of other formulas, which is within the functional's error, so it is taken as level with them, which narrows the chemical potentials' range or fixes them. From its element at 0 K, whatever else that would form, it costs 4.21 eV less.", "Where a closed shell's last filled and first empty orbitals lay close in energy and were at least partly localised, our DFT code relaxed it in r²SCAN both without spin and as a triplet. For the charge of 0, where they lay 0.09 eV apart, the triplet was then relaxed in VASP too, and there it lies 0.65 eV lower than the closed shell, and so takes its place. No state with opposed spins and no net moment was sought.", "At a charge of +1 the defect can capture a hole from the valence-band top, which frees 4.88 eV. The atoms then move, by 4.1 amu^½ Å in mass-weighted distance, and give 1.15 eV to phonons, so the emission peaks at 3.73 eV. Of that relaxation, 0.36 eV is the correction for the cell's size, mostly for the ions' polarisation beyond it. The motion and its forces are only those within the cell. By the forces that set off that motion, the phonons' mean energy is 74 meV, and so the Huang–Rhys factor is 15. That makes the band 0.69 eV wide at half its height in the cold, and 0.73 eV at 300 K. The two states' parabolas cross 3.0 eV up, which is the classical barrier to capture without light. Any error in HSE06's gap passes into these energies. Stiff modes rule the phonons' mean energy, and far softer ones the atoms' motion, so that Huang–Rhys factor can't be trusted. The hole is taken from its band's edge, though by this method it first traps itself in this crystal, by 1.15 eV, which would lower the zero-phonon line by as much. In our tests in GaN, this method's emission peaks were 0.15 to 0.9 eV too low.", "No run was made at a negative charge, since the search stops where PBEsol shows no level of the defect's own for more electrons, so such a state isn't ruled out.", "O₂ is taken as no richer than at 1000 K and 1 bar, and all else is at 0 K. With the Fermi level less than 2.32 eV above the valence-band top its energy is below zero, so it would form until it had pushed the Fermi level back.", "Each charge's spin was chosen at a k-point that splits degenerate levels, and in PBEsol unless another came close there or a triplet was run as above, so a higher one may be the true one. Only its likeliest places were calculated, so a lower one may have been missed. Only the nearest neighbours are listed, so longer bonds may be left out. HSE06 often makes so wide a gap too narrow, by a few tenths of an eV or, in the widest, by over 2 eV, so levels may lie further from one edge or both than is given, and one just inside the true gap may be missed. The edges' error also passes into the formation energies of charged states, and of those with a shallow or localised carrier."]}, "run_times": {"this_property": ["Our DFT code, r²SCAN single point (24 atoms, 36 k-points): 18 s on 4 vCPUs (Intel Xeon).", "Our DFT code, HSE06 single point with band energies (24 atoms, 16 k-points, bands at 2 k-points): 95 s on 16 vCPUs (AMD EPYC).", "Our DFT code, r²SCAN single point with band energies (24 atoms, 64 k-points, bands at 4 k-points): 11 s on 16 vCPUs (AMD EPYC).", "Our DFT code, r²SCAN DFPT Γ-point phonons, permittivity and Born charges with their ground state (24 atoms, 36 k-points, further k-points of its own for the field's response): 63 s on 16 vCPUs (AMD EPYC).", "pydefect, finite-size charge corrections, 9 runs: 2 to 3 s each on 4 vCPUs (AMD EPYC), summing to 25 s.", "Our DFT code, r²SCAN relaxation of a supercell's atoms, to compare its spins, 2 runs (97 atoms, 1 k-point): 2.2 min (3 steps) and 9.3 min (spin-polarised, 7 steps) on 4 vCPUs (Intel Xeon).", "Our DFT code, r²SCAN single point, 4 runs (1 k-point): from 44 s (97 atoms, charged cell) to 3.4 min (97 atoms, spin-polarised) on 4 vCPUs (Intel Xeon), summing to 6.2 min.", "Its runs, timed or not, include those on the perfect crystal, and any on an element, but not those behind its hull of competing phases."]}}